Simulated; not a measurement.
{"formula": "Cs4SrF6", "space_group": "R-3c", "property": "refractive index and optical absorption", "method": {"name": "r²SCAN by independent particles, moved to HSE06's gap, without excitons, local fields, phonons or spin–orbit coupling", "program": "dft", "known_error": "In our tests on 54 crystals with direct gaps over 1.2 eV, it missed the refractive index measured below the gap by 3% on average, while Abbe numbers were about a quarter too high, and absorption near the edge was often only half the measured."}, "notes": ["The onsets rest on HSE06's gap, which is too narrow in such halides, and leave out excitons, which lower a real edge and so take back part of that error. In our tests on five, that gap lay from 1.5 eV under the measured edge of absorption to 0.3 above it.", "The remaining notes are on the crystal's structure and ground state.", "The gap of a halide in r²SCAN is typically 25 to 35% too narrow, by our tests."], "values": {"refractive_index_at_long_wavelengths": 1.5, "electronic_permittivity": 2.25, "refractive_index_at_589_nm": 1.51, "birefringence_at_long_wavelengths": 0.003, "birefringence_at_589_nm": 0.003, "abbe_number": 79, "onset_of_direct_absorption_at_1_per_μm_eV": 7.76, "onset_above_band_gap_eV": 0.2, "onset_of_direct_absorption_at_10_per_μm_eV": 9.03, "direct_absorption_at_589_nm_per_μm": 0, "efficiency_of_an_ideal_solar_cell_0.5_μm_thick_by_direct_absorption_percent": 0.0}, "structure": {"cell": {"a": 11.428, "c": 14.395}, "sites": [["Cs", "6a", 0, 0, 0.25], ["Cs", "18e", 0.3588, 0, 0.25], ["Sr", "6b", 0, 0, 0], ["F", "36f", 0.0224, 0.181, 0.402]], "relaxed_in": "r²SCAN", "starting_structure": "a guess, made by putting other elements into a known structure and scaling its cell"}, "ground_state": {"method": "r²SCAN", "program": "dft", "energy_above_hull_meV_per_atom": 27, "magnetic_order": "none"}, "notes_on_the_results": {"notes": ["Every transition is moved up by 1.14 eV, which makes the least direct gap 7.56 eV, as in HSE06. That is also its band gap.", "The transition across r²SCAN's least direct gap, at Γ, is weak: its Kane energy 2|p|²/m is 0.60 eV, as a mean over polarisations (0.00 across c and 1.8 along c). The first transition at that point whose mean Kane energy is 1 eV or more lies 0.19 eV higher.", "Some polarisation reaches 1 per μm at 7.64 eV, and at 7.77 eV all of them do, a spread of 0.14 eV. By axis, it is first reached at 7.77 eV across c and 7.64 eV along c.", "Up to 15 eV, the mean ε₂, smoothed by 0.1 eV, has a peak of 2.7 at 10.6 eV."]}, "run_times": {"this_property": ["HSE06 single point with band energies (22 atoms, 3×3×3 k-mesh, bands at 4 k-points): 61 s on 16 vCPUs (Intel Xeon).", "r²SCAN single point with independent-particle optics (22 atoms, 32 k-points, 205 bands, k·p interpolation between the k-points): 85 s on 4 vCPUs (Intel Xeon).", "r²SCAN single point with independent-particle optics (22 atoms, 32 k-points, 1 k-point for the optics, 73 empty bands): 30 s on 4 vCPUs (Intel Xeon).", "Together these used 24 vCPU-minutes."]}}